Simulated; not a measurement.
{"formula": "BaCrO4", "space_group": "Cmcm", "property": "spin–orbit splittings at the band edges", "method": {"name": "r²SCAN with spin–orbit coupling", "program": "dft", "known_error": "In our tests on 11 semiconductors with no atom heavier than tellurium, r²SCAN's split-off energies were typically 5% under the measured ones (in Carrier and Wei, arXiv:cond-mat/0403409), while its gaps are usually too narrow, and its spin splittings have had only one test against measurement (Sakano et al., arXiv:1205.3005)."}, "notes": ["The bands, and so the gap, were made self-consistent with spin–orbit coupling, with no atom moved.", "The crystal has an inversion, which with time reversal keeps every level twofold, so no band's spins are split.", "Coordinates of k are in the reciprocal axes of the conventional cell.", "The remaining notes are on the crystal's structure and ground state.", "In a chromate or an alkali metal's vanadate, the gap in r²SCAN can be too wide, as four were by 15 to 23% in our tests."], "caution": "The crystal's structure or ground state is in some doubt; see the notes after the results.", "values": {"r²SCAN_gap_without_the_coupling_eV": 2.94, "r²SCAN_gap_with_the_coupling_eV": 2.94, "valence_top_at": "zone-boundary point k = (1, 0, 0)", "conduction_bottom_at": "zone-boundary point k = (1, 0, 0)", "valence_spin_splitting_meV": 0, "valence_spin_splitting_coefficient_α_eV_Å": 0, "conduction_spin_splitting_meV": 0, "conduction_spin_splitting_coefficient_α_eV_Å": 0}, "measured": ["Measured on BaCrO4 (Pnma): band gap 2.63 eV (powder, UV-visible diffuse reflectance).", "Measured on BaCrO4 (Pnma): band gap 2.6 eV.", "Measured on BaCrO4 (Pnma): optical gap 2.63 eV (at an unstated temperature)."], "structure": {"cell": {"a": 7.793, "b": 6.918, "c": 7.981}, "sites": [["Ba", "4c", 0, 0.1512, 0.25], ["Cr", "4c", 0, 0.6529, 0.25], ["O", "8f", 0, 0.2047, 0.5855], ["O", "8g", 0.1688, 0.5114, 0.25]], "relaxed_in": "r²SCAN", "starting_structure": "a calculated one from the Alexandria database"}, "ground_state": {"method": "r²SCAN", "program": "dft", "energy_above_hull_meV_per_atom": 36, "magnetic_order": "none"}, "notes_on_the_results": {"notes": ["Without the coupling, neither edge is a threefold level that lies clear of the other bands, so no split-off energy is given.", "The remaining notes are on the crystal's structure and ground state.", "The crystal lies 36 meV per atom above another structure of this formula, one from the Materials Project in space group Pnma."]}, "run_times": {"this_property": ["r²SCAN+SOC single point with band energies (12 atoms, 48 k-points, with a search for the band edges over many further k-points): 12 s on 16 vCPUs (AMD EPYC)."]}}